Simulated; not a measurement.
{"formula": "KCeSiS4", "space_group": "P2_1", "property": "effective masses", "method": {"name": "r²SCAN+rVV10 without spin–orbit coupling or phonons, as the bare bands' conductivity masses, averaged over each edge's carriers at 300 K", "program": "The DFT code and BoltzTraP2 26.3.1"}, "notes": ["A carrier's mass is the harmonic mean over directions.", "The distance to the next band is the least at one k-point, among the states within 0.1 eV of the edge.", "A density-of-states mass is that of one band with both spins which would hold as many carriers.", "The moments are held in their order, which a real crystal may have lost at 300 K. Another order, even of nearly the same energy, can halve or double a heavy mass.", "Values are capped at 50 mₑ. A heavier mass is only rough, and the interpolation's noise can make it far too light.", "Coordinates of k are in the reciprocal axes of the conventional cell.", "The remaining notes are on the crystal's structure and ground state.", "r²SCAN leaves the 4f electron of trivalent Ce at the Fermi level, which can make an insulator a metal. A partly filled 4f shell has several states in r²SCAN, and a calculation can end in one that is up to 0.1 eV per atom above the lowest.", "r²SCAN+rVV10 can choose the wrong magnetic order, or give one to a crystal that really has none."], "caution": "Some of these results are doubtful; see the notes after them.", "values": {"electron_mass_mₑ": 41, "electron_masses_by_direction_mₑ": {"along b": 19, "at 2° from a": "over 50", "at 2° from the normal to the ab plane": "over 50"}, "electron_density_of_states_mass_mₑ": 14, "effective_density_of_conduction_states_at_300_K_per_cm3": 1.3e+21, "conduction_bottom_at": "near k = (0.11, 0, −0.06)", "distance_to_the_next_conduction_band_of_its_spin_eV": 0.0, "distance_to_the_conduction_bottom_of_the_other_spin_eV": 0.71, "hole_mass_mₑ": "over 50", "hole_masses_by_direction_mₑ": {"along b": 24, "at 5° from the normal to the bc plane": "over 50", "at 5° from c": "over 50"}, "hole_density_of_states_mass_mₑ": 16, "effective_density_of_valence_states_at_300_K_per_cm3": 1.6e+21, "valence_top_at": "zone-boundary point k = (0.5, 0, −0.5)", "distance_to_the_next_valence_band_of_its_spin_eV": 0.0, "distance_to_the_valence_top_of_the_other_spin_eV": 1.49}, "structure": {"cell": {"a": 6.536, "b": 6.608, "c": 8.562, "beta": 107.62}, "sites": [["K", "2a", 0.2253, 0, 0.4328], ["Ce", "2a", 0.2663, 0.0172, 0.9456], ["Si", "2a", 0.2876, 0.4887, 0.1874], ["S", "2a", 0.0935, 0.4893, 0.3429], ["S", "2a", 0.1003, 0.4556, 0.9366], ["S", "2a", 0.4829, 0.7516, 0.2205], ["S", "2a", 0.4852, 0.7495, 0.7659]], "relaxed_in": "r²SCAN+rVV10", "starting_structure": "a calculated one from the Materials Project"}, "ground_state": {"method": "r²SCAN+rVV10", "program": "dft", "energy_above_hull_meV_per_atom": 0, "magnetic_order": "ferromagnetic", "kind_of_order_is_decided_in_this_method": false}, "notes_on_the_results": {"notes": ["Electrons, whose edge lies at a point near k = (0.11, 0, −0.06): 19.1 mₑ along b, 55 at 2° from a and 380 at 2° from the normal to the ab plane, with a harmonic mean of 41.0. Their density-of-states mass, that of one band with both spins which would hold as many carriers as all their valleys do, is 13.9 mₑ. At the edge's own wavevector, the next band of its spin lies 0.01 eV higher. Among the states within 0.1 eV of the edge, that vertical distance falls to zero. The other spin's edge lies about 0.71 eV higher.", "The valence band comes within 0.02 eV of its top at a point near k = (0.11, 0, −0.06) too.", "Holes, whose edge lies at the zone-boundary point k = (0.5, 0, −0.5): 24.2 mₑ along b, 2200 at 5° from the normal to the bc plane and 3300 at 5° from c, with a harmonic mean of 71. Their band comes within 0.02 eV of that edge at a point near k = (0.11, 0, −0.06), where the gap counts as direct. Their density-of-states mass, that of one band with both spins which would hold as many carriers as all their valleys do, is 16.0 mₑ. At the edge's own wavevector, the next band of its spin lies 0.07 eV lower. Among the states within 0.1 eV of the edge, that vertical distance falls to zero. The other spin's edge lies about 1.49 eV lower.", "HSE06 puts the conduction bottom at zone-boundary point k = (0.5, 0, 0), so the electrons' masses may differ from these.", "HSE06 puts the valence top at Γ, so the holes' masses may differ from these.", "The gap of these bands, 0.95 eV, is well under HSE06's, 3.50, so their edges may be other states than the real ones, or have other shapes.", "The conduction band may be cerium's 4f, which r²SCAN misplaces.", "The remaining notes are on the crystal's structure and ground state.", "The magnetic order is undecided, since the lowest states are too close to rank with confidence.", "The gap depends on the order: in r²SCAN+rVV10 and on the same k-points, another state, with opposed spins and no net moment, has a gap that is 0.06 eV wider.", "Beside the open 4f shell of trivalent Ce, the gap in r²SCAN+rVV10 usually opens at the 4f levels, and one of this size was typically a third of HSE06's in our tests."], "on_the_method": {"known_error": "We have no test on magnets or on bands as narrow as its electrons' and holes', whose masses depend strongly on the functional, and whose real carriers often hop as small polarons."}}, "run_times": {"this_property": ["r²SCAN+rVV10 single point with band energies, 5 runs (14 atoms, 126 k-points, spin-polarised): from 4.5 min (bands at 53 k-points) to 6.0 min (bands at 320 k-points) on 16 vCPUs (AMD EPYC), summing to 27 min.", "BoltzTraP2, band interpolation and Boltzmann transport (14 atoms, 8 bands, 74 irreducible k-points): 4 s on 4 vCPUs (AMD EPYC).", "Together these used 7.3 vCPU-hours."]}}